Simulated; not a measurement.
{"formula": "Ti3AlC4", "space_group": "Pm-3m", "property": "dilute substitutional solute", "of": {"solute": "Mn"}, "method": {"name": "r²SCAN supercell, relaxed in a fixed cell and corrected for its strain", "program": "dft", "known_error": "In pure non-magnetic metals, plain r²SCAN missed 22 measured heats of solution by 0.13 eV on average and up to 0.5, 32 changes of volume by 0.6 Å³ and up to 3.8, with transition metals' the worst, and 18 bindings with a vacancy by 0.07 eV and up to 0.2, and all three heats at saturation were 0.3 to 0.7 eV too high; no compound was checked."}, "notes": ["One atom of Mn took the place of one of Al or Ti or C in a supercell of 72 atoms that repeats every 9.6 Å, and the atoms were relaxed in the fixed cell. Each of four unlike sites was calculated.", "No site between the atoms was calculated. Each relaxation kept its starting symmetry, so a lower form with less would have been missed. Zero-point motion and the entropy of vibrations are left out.", "An element's sites are numbered in the order in which the structure lists them."], "values": {"replaces": "Al", "heat_of_solution_from_its_element_eV": -1.47, "chemical_potential_of_the_replaced_atom_for_that_heat_from_its_element_eV": -0.39, "heat_of_solution_at_saturation_eV": -1.21, "change_of_volume_Å3_per_solute_atom": -2.1, "solute_moment_μB": 2.5}, "structure": {"cell": {"a": 4.314}, "sites": [["Ti", "3c", 0, 0.5, 0.5], ["Al", "1a", 0, 0, 0], ["C", "1b", 0.5, 0.5, 0.5], ["C", "3d", 0.5, 0, 0]], "relaxed_in": "r²SCAN", "starting_structure": "an ordered model of a disordered alloy, made by putting other elements into a structure from the Materials Project or the Crystallography Open Database and relaxing it with the learned potential PET-OMat"}, "ground_state": {"method": "r²SCAN", "program": "dft", "energy_above_hull_meV_per_atom": 233, "magnetic_order": "none"}, "notes_on_the_results": {"notes": ["Its heat of solution on Al is −1.47 eV, counted from antiferromagnetic δ-Mn (space group Im-3m, lower in r²SCAN than its usual form), so dissolving it gives off heat. That is for the growth of the host that favours the solute most, with a chemical potential, counted from the element at 0 K, of −0.39 eV for Al, in equilibrium with elemental C and solid TiC from the Materials Project. It would be 0.13 eV on Ti, 2.26 eV on C2 and 6.33 eV on C1, in the growth that favours each. At saturation the heat on Al is −1.21 eV, with chemical potentials, counted from the elements at 0 K, of −0.26 eV for Mn and −0.39 eV for Al, in equilibrium with elemental C, solid TiC from the Materials Project and solid MnAl from the Materials Project. With little or no cost even then, it may dissolve far beyond the dilute limit, or form a compound that isn't listed. The host lies 233 meV per atom above its competing phases, which set the chemical potentials. Its own atoms' are on average that much higher, and one element's may be several times that, which would shift the heats.", "Relaxing moves the nearest atoms: 6 C by 0.05 Å inwards on average. By the cell's stress and the host's bulk modulus, each atom of Mn would shrink the crystal by 2.1 Å³, or 21% of a mean atom's volume. The Mn has a moment of 2.49 μB. A real solute's may fluctuate or be screened, which this calculation can't show, and its size and heat depend on it. The cell has a net moment of 2.44 μB, along the solute's."]}, "run_times": {"this_property": ["Choice of a supercell: 2 s on 16 vCPUs (AMD EPYC).", "r²SCAN single point, 11 runs: from 17 s (8 atoms, 1,944 k-points) to 6.7 min (72 atoms, 6×6×6 k-mesh, spin-polarised) on 16 vCPUs, summing to 22 min.", "r²SCAN relaxation in a fixed cell, 12 runs (72 atoms, 3×3×3 k-mesh): from 23 s (4 steps) to 93 s (spin-polarised, 5 steps) on 16 vCPUs (AMD EPYC), summing to 9.3 min.", "Together these used 8.3 vCPU-hours.", "Its runs, timed or not, include those on the perfect crystal, but not any shared ones behind its elements' energies and its competing phases."]}}